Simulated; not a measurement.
{"formula": "LiInSiF6", "space_group": "P312", "property": "spin–orbit splittings at the band edges", "method": {"name": "r²SCAN with spin–orbit coupling", "program": "dft", "known_error": "In our tests on 11 semiconductors with no atom heavier than tellurium, r²SCAN's split-off energies were typically 5% under the measured ones (in Carrier and Wei, arXiv:cond-mat/0403409), while its gaps are usually too narrow, and its spin splittings have had only one test against measurement (Sakano et al., arXiv:1205.3005)."}, "notes": ["The bands, and so the gap, were made self-consistent with spin–orbit coupling, with no atom moved.", "Coordinates of k are in the reciprocal axes of the conventional cell.", "The remaining notes are on the crystal's structure and ground state.", "The gap of a halide in r²SCAN is typically 25 to 35% too narrow, by our tests."], "structure": {"cell": {"a": 4.987, "c": 6.007}, "sites": [["Li", "1a", 0, 0, 0], ["In", "1d", "1/3", "2/3", 0.5], ["Si", "1e", "2/3", "1/3", 0], ["F", "6l", 0.3799, 0.0628, 0.838]], "relaxed_in": "r²SCAN", "starting_structure": "a calculated one from the Alexandria database"}, "values": {"r²SCAN_gap_without_the_coupling_eV": 4.15, "r²SCAN_gap_with_the_coupling_eV": 4.12, "valence_top_at": "near k = (0.33, 0.33, 0.19)", "conduction_bottom_at": "near k = (0.5, 0, 0.01)", "valence_spin_splitting_meV": 1, "conduction_spin_splitting_meV": 1, "conduction_spin_splitting_coefficient_α_eV_Å": "under 0.05"}, "ground_state": {"method": "r²SCAN", "program": "dft", "energy_above_hull_meV_per_atom": 23, "magnetic_order": "none"}, "notes_on_the_results": {"notes": ["Without the coupling, neither edge is a threefold level that lies clear of the other bands, so no split-off energy is given.", "Spins at the valence edge: the band's two branches lie 1.0 meV apart. The edge is a valley away from the k-points at which time reversal makes them meet, so it has no linear coefficient.", "Spins at the conduction edge: the band's two branches lie within 1 meV of each other. Near M they have no splitting that is linear in k, or one with a coefficient under 0.05 eV Å. The fit gives about 0.027, which is too small to be resolved here."]}, "run_times": {"this_property": ["r²SCAN+SOC single point with band energies (9 atoms, 81 k-points, with a search for the band edges over many further k-points): 20 s on 16 vCPUs (Intel Xeon)."]}}